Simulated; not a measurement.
{"formula": "PbO2", "space_group": "Pa-3", "property": "lattice thermal conductivity", "of": {"temperature_K": 600}, "method": {"name": "the phonons' Boltzmann equation with three-phonon, four-phonon and isotope scattering but none by electrons, and wave-like tunnelling between branches, on forces from r²SCAN", "program": "The DFT code, phono3py 4.13 and FourPhonon 1.3, with our own scripts for the force constants", "known_error": "In our test of r²SCAN near 300 K on 7 crystals with such strongly damped phonons, it was typically a factor of 1.4 from the measured value, and mostly too low. None of those was a metal or a magnet, or held hydrogen."}, "notes": ["The conductivity is a mean over directions, for the perfect lattice as it is at 0 K, whether or not that survives to this temperature.", "The force constants were fitted to the forces in 62 randomly displaced supercells, without the long-range forces of Born charges, which need a gap.", "In r²SCAN the crystal has no gap, or one of under 0.1 eV. Heat that electrons carry, which is most of a good metal's, is left out, and so is their scattering of phonons. In our test, InAs, InSb and black phosphorus, whose calculated gaps are under 0.1 eV, came within 13% of their measured conductivities. Cu, TiC and θ-TaN came within 15% of the lattice's part in published calculations that have that scattering, but W was 4 times as high. Al was about 2 to 3.5 times as high as published even without it. TiN, HfN, TaC and NbC, which were checked for their high values, were 4 to 9 times as high as published lattice parts.", "The strongest bonds set the cubic forces' share, which says little of a loosely held atom.", "The carriers' medians are weighted by the heat that each mode carries, and that of the free path needn't be the product of the other two. These medians follow whichever modes still carry the heat, so more scattering can raise them.", "Branches are counted from the lowest at each wavevector.", "The phonons' mesh has 729 wavevectors, and a listed mode's share of the heat is that of all its equivalent wavevectors together. The modes nearest Γ also stand for the longer waves that the mesh misses, so their shares, and those of the lowest frequencies, depend on the mesh. The four-phonon rates are sampled at random, so the lifetime and share of a mode that is scattered mostly that way can be far off.", "Tunnelling between branches is in the conductivity, and is left out of the shares of the heat and of the medians. Tunnelling isn't calculated again for any figure in grains, with one isotope or without four-phonon scattering.", "The grains' walls are taken to scatter every phonon.", "The heat capacity and the diffusivity too are the vibrations' alone.", "The supercells' electrons are smeared by 0.2 eV, which weakens any anomaly that comes from the Fermi surface.", "Wavevectors q are in the reciprocal axes of the conventional cell.", "The vibrations are calculated without spin–orbit coupling, which can shift them with such heavy atoms."], "caution": "Some of these results are doubtful; see the notes after them.", "structure": {"cell": {"a": 5.367}, "sites": [["Pb", "4a", 0, 0, 0], ["O", "8c", 0.3369, 0.3369, 0.3369]], "relaxed_in": "r²SCAN", "starting_structure": "a calculated one from the Materials Cloud three-dimensional crystals database, as copied in the data set Massive Atomic Diversity"}, "values": {"conductivity_W_per_m_K": 2.4, "isotopically_pure_conductivity_W_per_m_K": 2.4, "conductivity_in_100_nm_grains_W_per_m_K": 2.2, "lattice_thermal_diffusivity_mm2_per_s": 0.79, "isochoric_heat_capacity_MJ_per_m3_K": 3.04, "heat_carriers": {"median_free_path_nm": 3.3, "median_speed_km_per_s": 2.1, "median_lifetime_ps": 1.8, "percent_of_heat_capacity_that_carries_half_the_heat": 5.1}, "frequency_below_which_heat_is_carried_cm-1": {"50%": 73, "90%": 240}, "percent_of_heat_by_frequency_cm-1": {"0 to 50": 29, "50 to 100": 34, "100 to 150": 17, "150 to 200": 8, "200 to 250": 2, "250 to 300": 1, "300 to 350": 0, "350 to 400": 1, "400 to 450": 2, "450 to 500": 4, "over 500": 1}, "percent_of_heat_by_branch": {"1": 12, "2": 22, "3": 10, "4": 6, "5": 5, "6": 8, "7 to 36": 37}, "modes_that_carry_the_most_heat": [{"branch": 2, "at": "q = (1/9, 0, 0)", "equivalent_wavevectors": 6, "frequency_cm-1": 19, "speed_km_per_s": 2.7, "lifetime_ps": 28, "percent_of_heat": 4.3}, {"branch": 2, "at": "q = (1/9, 1/9, 0)", "equivalent_wavevectors": 12, "frequency_cm-1": 26, "speed_km_per_s": 2.6, "lifetime_ps": 14, "percent_of_heat": 3.6}, {"branch": 3, "at": "q = (1/9, 0, 0)", "equivalent_wavevectors": 6, "frequency_cm-1": 30, "speed_km_per_s": 4.0, "lifetime_ps": 6.9, "percent_of_heat": 2.4}, {"branch": 1, "at": "q = (1/9, 0, 0)", "equivalent_wavevectors": 6, "frequency_cm-1": 18, "speed_km_per_s": 2.3, "lifetime_ps": 19, "percent_of_heat": 2.2}, {"branch": 2, "at": "q = (2/9, 1/9, 1/9)", "equivalent_wavevectors": 24, "frequency_cm-1": 39, "speed_km_per_s": 2.4, "lifetime_ps": 5.4, "percent_of_heat": 1.7}, {"branch": 6, "at": "q = (2/9, 1/9, 1/9)", "equivalent_wavevectors": 24, "frequency_cm-1": 86, "speed_km_per_s": 3.6, "lifetime_ps": 2.0, "percent_of_heat": 1.6}, {"branch": 2, "at": "q = (2/9, 0, 1/9)", "equivalent_wavevectors": 12, "frequency_cm-1": 41, "speed_km_per_s": 2.6, "lifetime_ps": 7.1, "percent_of_heat": 1.4}, {"branch": 2, "at": "q = (1/3, 1/9, 1/9)", "equivalent_wavevectors": 24, "frequency_cm-1": 55, "speed_km_per_s": 2.5, "lifetime_ps": 3.6, "percent_of_heat": 1.2}], "heat_capacity_weighted_anharmonic_linewidth_percent_of_frequency": 6.6, "cubic_forces_at_classical_thermal_displacements_percent_of_harmonic": 24, "four_phonon_percent_of_heat_carrying_phonons_scattering": 24, "tunnelling_percent_of_conductivity": 22}, "ground_state": {"method": "r²SCAN", "program": "dft", "energy_above_hull_meV_per_atom": 35, "magnetic_order": "none"}, "notes_on_the_results": {"notes": ["The conductivity would be 29% higher without four-phonon scattering, and 1% higher in the relaxation-time approximation.", "Our own correction for the longest sound waves, which phono3py's mesh samples poorly, gives 5% of the conductivity.", "At 600 K its phonons are strongly damped. Heat then also shifts their frequencies, which is left out, and can change the value by a third or more.", "A separate calculation of its harmonic spectrum, by frozen waves, found no imaginary mode at its own wavevectors.", "The remaining notes are on the crystal's structure and ground state.", "The crystal lies 35 meV per atom above another structure of this formula, a measured one (COD 9014175) in space group P4_2/mnm.", "The ground state's bands, in r²SCAN, touch or overlap only slightly, and that functional can close a real gap."]}, "run_times": {"this_property": ["Drawing of randomly displaced supercells: 1 s on 4 vCPUs (AMD EPYC).", "r²SCAN single point, 66 runs: from 35 s (48 atoms, 30 k-points) to 5.2 min (60 atoms, 24 k-points) on 4 vCPUs, summing to 1.7 h.", "phono3py and FourPhonon, phonon Boltzmann transport with three-phonon scattering and randomly sampled four-phonon processes, after a fit of force constants to given forces (12 atoms, 729 three-phonon q-points): 80 s on 16 vCPUs (AMD EPYC).", "Together these used 7.3 vCPU-hours."]}}